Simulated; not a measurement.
{"film": "amorphous InGaZnO₄", "defect": "one added H", "method": "Plane-wave PAW DFT in VASP 6.6.1, with the potentials In_d, Ga_d_GW, Zn, O and H, at 450 eV, in a periodic amorphous cell of about 72 metal atoms, made self-consistent at the one k-point (¼, ¼, ¼). Each run begins with a rough one in PBEsol, which in a charged cell gives a BRMIX warning, as it starts from neutral atoms. Every run is a single point at a structure that r²SCAN relaxed in our DFT code, in a cell that a learned potential had quenched. A defect's structure is a minimum from a search about one site. It needn't be the lowest there, nor its charge the stable one. The cell has one defect for about 100 O, and a uniform background cancels any charge. Its O are matched to the perfect film's by the least movement, which also names any vacant site, and a distance from the defect is from the nearest of that site and its H. r²SCAN and LAK are meta-GGAs, and HSE06 is a screened hybrid. A quadrupole coupling, as NMR sees it, is C_Q = eQV_zz/h, where V_zz is the largest principal value in size of the electric field gradient at the nucleus, with the atoms at rest and no spin. η is that tensor's asymmetry, from 0 to 1, and near 1 the sign of C_Q means little. Q is 2.85783 for ²H, −25.58 for ¹⁷O, 772 for ¹¹⁵In, 107 for ⁷¹Ga and 122 for ⁶⁷Zn, in mb (Pyykkö, Mol. Phys. 116, 1328, 2018), the last good to 8%. The cores are frozen, so their polarisation is left out. The atoms described are any H, any hydroxyl's O, the nearest metal to any H on metal and, where electrons are trapped, the nearby metal or pair of metals whose spheres gain most s electrons in r²SCAN. Beside an H, those must also match the metals that hold the electrons in our DFT code. If that leaves no O or no metal, the most changed one is added, which is that within 4 Å whose 1s level the defect moves most, up or down. In, Ga and Zn count as bonded to O within 2.65, 2.35 and 2.5 Å, and to H within 2.45, 2.2 and 2.25, and H to O within 1.3.", "film's_making": "The film is modelled by 8 cubic, periodic and stoichiometric cells of 168 atoms, with no surface and no hydrogen of their own. A learned potential cooled each from a melt, at 10 K/ps from 1,900 to 700 K, at no pressure. r²SCAN relaxed the cells to zero pressure, though a cube keeps a shear stress of about 1 GPa, and aged them: it put a vacancy (neutral, and +2) or a proton at each O, or a hydride beside each metal atom, relaxed, undid that and relaxed again, and kept any form that was over 0.04 eV lower with no O–O or metal–metal bond. A wider search can still find lower ones. A sputtered or ALD film isn't made so, and its structure may differ.", "known_errors": "Against PySCF's r²SCAN with all electrons in 11 small molecules, the gradients at In, Ga and Zn were on average 10 to 12% too small with the usual potentials, and 2 to 4% with semicore ones, which free the next s and p shells. With either they were about 4% too small at O, and 3% too large at H. In four cells of amorphous InGaZnO₄, semicore potentials raised In's by 10%, Ga's by 9% and Zn's by 4%. No value here is corrected for that. In five defects' cells with the usual potentials, a cutoff of 600 eV or four k-points moved an element's in r²SCAN by under 1% on average. No larger cell was tried, and no second code has repeated a film.", "lab_check": "Against seven measured couplings of Zn, Ga and O in crystalline oxides and hydroxides, r²SCAN's median miss was 20%, which misses our bar of 15%, LAK's 20% and HSE06's 18%. r²SCAN's were 20 to 26% too small at three Ga, 43% at the one Zn, and up to 17% too large at three O. With semicore potentials, which we tried afterwards, its median miss was 18%. We found none at In or H, or in a film.", "series": "Quadrupole couplings: added H atoms in amorphous InGaZnO₄", "cell": {"name": "cell 6, site 161", "atoms_with_no_defect": "In24 Ga24 Zn24 O96", "side_Å": 12.75, "film's_density_g/cm³": 5.84}, "charge": "−1", "hydrogen_is": "a hydroxyl", "atoms_within_4_Å_of_the_defect_or_described_below,_by_their_numbers_in_this_cell,_xyz_in_Å": "H 168: 0.00 0.00 0.00; O 90: -0.13 -0.71 -0.66; O 101: -0.33 1.20 1.43; Ga 31: -0.73 -2.10 0.49; Ga 30: -0.03 2.39 0.07; Ga 42: 0.30 -0.09 2.64; Zn 53: -2.13 0.32 -1.59; O 103: -1.07 -1.28 2.10; O 145: 1.50 2.05 -0.92; Zn 50: 1.62 -1.29 -1.76; O 110: -1.69 2.12 -0.70; Zn 64: -2.57 1.56 1.15; O 97: 3.01 -1.09 -0.48; O 104: 0.79 -3.08 0.66; O 161: 1.92 -1.09 2.64; O 141: 1.26 -0.18 -3.30; O 136: -1.66 -0.98 -3.06; In 4: 3.43 1.09 -0.34; O 92: -2.28 -3.06 0.08; Ga 28: 2.67 -2.53 1.05; In 6: -3.75 -1.24 -0.13", "about_this_form": ["This form is a minimum in r²SCAN, but not in HSE06. Relaxing it in HSE06 in our DFT code led to another structure, with a move of 0.7 Å and a formation energy about 0.1 eV lower. All values here, HSE06's included, are at r²SCAN's structure.", "In r²SCAN this form's highest filled level lies over the conduction edge or within 0.3 eV of it, so in a larger cell the band may take its electrons.", "Its H is bonded as at charge +1, and metals nearby trap the two further electrons. Except in Ga-rich films with no In, such forms nearly always lie over their site's form at +1 in HSE06, even with the Fermi level at the conduction edge.", "The film doesn't go back once this defect is undone, so its changes include a lasting rearrangement."], "nuclei": [{"nucleus": "²H of atom 168", "is": "a hydroxyl's H", "neighbours_(and_how_many_O_each_metal_has)": "nearest O at 0.980 and 1.90 Å; its O has Ga at 1.89 Å (4 O), Zn at 2.14 Å (4 O), Zn at 2.43 Å (4 O)", "C_Q_MHz": {"r²SCAN": 0.251, "LAK": 0.25, "HSE06": 0.253}, "η": {"r²SCAN": 0.08, "LAK": 0.08, "HSE06": 0.08}}, {"nucleus": "¹⁷O of atom 90", "is": "a hydroxyl's O", "neighbours_(and_how_many_O_each_metal_has)": "Ga at 1.89 Å (4 O), Zn at 2.14 Å (4 O), Zn at 2.43 Å (4 O); H at 0.980 Å", "from_the_defect_Å": 0.98, "in_the_perfect_film": "Ga at 1.85 Å (4 O), Zn at 1.97 Å (5 O), In at 2.15 Å (5 O), Zn at 2.22 Å (5 O)", "moved_from_there_Å": 1.95, "in_the_perfect_film_in_r²SCAN": {"C_Q_MHz": 2.71, "η": 0.64}, "C_Q_MHz": {"r²SCAN": -5.46, "LAK": -5.81, "HSE06": -5.53}, "η": {"r²SCAN": 0.67, "LAK": 0.62, "HSE06": 0.7}}, {"nucleus": "¹¹⁵In of atom 6", "is": "a metal with a share of the trapped electrons", "neighbours": "O at 2.15, 2.17, 2.27 and 2.35 Å; nearest metal Zn at 2.69 Å", "from_the_defect_Å": 3.96, "in_the_perfect_film": "O at 2.06, 2.10, 2.15, 2.17 and 2.27 Å; nearest metal Ga at 3.03 Å", "moved_from_there_Å": 0.24, "s_electrons_gained_in_r²SCAN": 0.17, "in_the_perfect_film_in_r²SCAN": {"C_Q_MHz": -179, "η": 0.44}, "C_Q_MHz": {"r²SCAN": -243, "LAK": -250, "HSE06": -257}, "η": {"r²SCAN": 0.69, "LAK": 0.69, "HSE06": 0.69}}, {"nucleus": "⁶⁷Zn of atom 53", "is": "a metal with a share of the trapped electrons", "neighbours": "O at 2.02, 2.05, 2.11 and 2.43 Å; nearest metal In at 2.69 Å", "from_the_defect_Å": 2.67, "in_the_perfect_film": "O at 1.97, 2.01, 2.07, 2.07 and 2.24 Å; nearest metal Zn at 2.93 Å", "moved_from_there_Å": 0.67, "s_electrons_gained_in_r²SCAN": 0.07, "in_the_perfect_film_in_r²SCAN": {"C_Q_MHz": 22.9, "η": 0.3}, "C_Q_MHz": {"r²SCAN": 19.2, "LAK": 19.8, "HSE06": 19.6}, "η": {"r²SCAN": 0.5, "LAK": 0.42, "HSE06": 0.41}}], "other_atoms_within_4_Å": {"columns": "the atom (and its neighbours), its distance from the defect in Å, C_Q in MHz in the perfect film in r²SCAN, the same here in r²SCAN, LAK and HSE06, and η here in r²SCAN", "rows": ["O 101 (Ga2Zn) 1.90 5.63 4.99 4.74 5.12 0.93", "Ga 31 (4 O) 2.27 17.6 -10.8 -10.9 -11.1 0.60", "Ga 30 (4 O) 2.39 -13.6 -14.5 -14.4 -15.2 0.56", "Ga 42 (4 O) 2.66 15.8 18.3 18.2 18.8 0.46", "O 103 (Ga2Zn) 2.68 5.37 4.62 4.39 4.77 0.45", "O 145 (In3Ga) 2.70 -2.02 -2.10 -1.91 -2.22 0.49", "Zn 50 (4 O) 2.71 -21.5 27.1 27.6 27.8 0.56", "O 110 (InGaZn2) 2.80 -2.56 -2.38 -2.25 -2.48 0.84", "Zn 64 (5 O) 3.22 15.6 14.2 14.7 14.8 0.32", "O 97 (InGa2Zn) 3.24 2.21 1.98 1.87 2.08 0.45", "O 104 (Ga2Zn2) 3.25 -4.25 -3.22 -3.12 -3.33 0.71", "O 161 (InGa3) 3.44 -3.25 -3.83 -3.72 -3.90 0.52", "O 141 (InGaZn, was InGaZn2) 3.54 -0.96 4.51 4.14 4.74 0.92", "O 136 (Ga2Zn2) 3.61 -2.81 -3.25 -3.08 -3.38 0.90", "In 4 (6 O) 3.62 168 -184 -183 -193 0.86", "O 92 (In2GaZn) 3.81 -2.22 -3.14 -3.08 -3.35 0.26", "Ga 28 (6 O) 3.82 12.1 -15.6 -15.9 -16.3 0.77"]}, "run_times": ["r²SCAN ground state, with core levels and field gradients, in VASP, 2 runs (168 to 169 atoms): 497 to 729 s each on 16 vCPUs (AMD EPYC, Intel Xeon).", "LAK ground state, with core levels and field gradients, in VASP (169 atoms): 799 s on 16 vCPUs (Intel Xeon).", "HSE06 ground state, with core levels and field gradients, in VASP (169 atoms): 2,825 s on 16 vCPUs (Intel Xeon)."]}